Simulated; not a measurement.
{"formula": "CaNi2(VO)2(PO4)4", "space_group": "Pmc2_1", "property": "electric field gradients and quadrupole couplings", "method": {"name": "r²SCAN+U (U = 2.4 eV on Ni and 1 eV on V)", "program": "our DFT code", "known_error": "In our tests on 74 crystals, none a known magnet or with a U, 83 quadrupole couplings lay typically 10% from the measured ones, but small ones can be far off, and in four salts with nearly degenerate d orbitals Fe's Mössbauer splittings were mostly 1.6 to 3 times too large."}, "notes": ["The gradients are for atoms at rest. Vzz is the tensor's principal value of largest size. A coupling is the size of eQVzz/h, for the isotope's tabulated quadrupole moment Q (Stone, IAEA, INDC(NDS)-0833, 2021). A site's number counts its element's sites in the structure's order.", "The gradient at Ni is less sure than the known error says. In our repeats of gradients over 0.3 × 10²¹ V/m² that passed our other checks, our DFT code's and VASP's sizes differed by over a quarter at 17 of 48 sites of Ni and 12 of 44 of Ir, against 4% of all others.", "The gradients are those of the magnetic state, whose order, uneven filling of the orbitals or slight distortion can give a site a gradient or an asymmetry that the structure's symmetry forbids. Where it makes a site's atoms differ, the largest is given. An NQR line leaves out the hyperfine field of that order, which would split it.", "The remaining notes are on the crystal's structure and ground state.", "In our tests on oxides of divalent Mn or Ni, the gap in r²SCAN with a U was mostly too narrow, by up to 1.8 eV.", "r²SCAN+U can choose the wrong magnetic order, or give one to a crystal that really has none."], "caution": "Some of these results are doubtful; see the notes after them.", "structure": {"cell": {"a": 6.307, "b": 7.772, "c": 13.703}, "sites": [["Ca", "2a", 0, 0.0893, 0.0037], ["Ni", "4c", 0.2532, 0.2577, 0.2197], ["V", "2a", 0, 0.4089, 0.6015], ["V", "2b", 0.5, 0.0895, 0.8324], ["P", "2a", 0, 0.0912, 0.7718], ["P", "2a", 0, 0.3299, 0.4122], ["P", "2b", 0.5, 0.1783, 0.0163], ["P", "2b", 0.5, 0.4, 0.661], ["O", "2a", 0, 0.077, 0.2133], ["O", "2a", 0, 0.2001, 0.4993], ["O", "2a", 0, 0.245, 0.7045], ["O", "2a", 0, 0.4104, 0.1662], ["O", "2a", 0, 0.4988, 0.9792], ["O", "2b", 0.5, 0.0004, 0.4587], ["O", "2b", 0.5, 0.0899, 0.2668], ["O", "2b", 0.5, 0.2481, 0.7344], ["O", "2b", 0.5, 0.2976, 0.9282], ["O", "2b", 0.5, 0.4257, 0.2117], ["O", "4c", 0.1894, 0.0983, 0.8435], ["O", "4c", 0.2014, 0.3229, 0.3541], ["O", "4c", 0.3002, 0.186, 0.0786], ["O", "4c", 0.3005, 0.3823, 0.5985]], "relaxed_in": "r²SCAN+U (U = 2.4 eV on Ni and 1 eV on V)", "starting_structure": "a calculated one from the Materials Project"}, "values": {"sites": {"Ca": {"Vzz_1e21_V_per_m2": 2.91, "asymmetry": 0.26, "isotope": "43Ca", "quadrupole_coupling_size_MHz": 2.87, "highest_NQR_line_MHz": 0.611}, "Ni": {"Vzz_1e21_V_per_m2": -7.31, "asymmetry": 0.86, "isotope": "61Ni", "quadrupole_coupling_size_MHz": 28.6, "highest_NQR_line_MHz": 16.0}, "V1": {"Vzz_1e21_V_per_m2": 3.72, "asymmetry": 0.38, "Vzz_axis": "along a", "isotope": "51V", "quadrupole_coupling_size_MHz": 4.68, "highest_NQR_line_MHz": 0.987}, "V2": {"Vzz_1e21_V_per_m2": 8.93, "asymmetry": 0.45, "Vzz_axis": "along a", "isotope": "51V", "quadrupole_coupling_size_MHz": 11.2, "highest_NQR_line_MHz": 2.36}, "P1": {"Vzz_1e21_V_per_m2": -1.25, "asymmetry": 0.82}, "P2": {"Vzz_1e21_V_per_m2": 4.82, "asymmetry": 0.45}, "P3": {"Vzz_1e21_V_per_m2": 3.89, "asymmetry": 0.66}, "P4": {"Vzz_1e21_V_per_m2": 2.26, "asymmetry": 0.06}, "O1": {"Vzz_1e21_V_per_m2": 8.2, "asymmetry": 0.6, "isotope": "17O", "quadrupole_coupling_size_MHz": 5.07, "highest_NQR_line_MHz": 1.44}, "O2": {"Vzz_1e21_V_per_m2": 7.3, "asymmetry": 0.96, "isotope": "17O", "quadrupole_coupling_size_MHz": 4.52, "highest_NQR_line_MHz": 1.2}, "O3": {"Vzz_1e21_V_per_m2": 10.6, "asymmetry": 0.0, "isotope": "17O", "quadrupole_coupling_size_MHz": 6.57, "highest_NQR_line_MHz": 1.97}, "O4": {"Vzz_1e21_V_per_m2": 1.44, "asymmetry": 0.62, "isotope": "17O", "quadrupole_coupling_size_MHz": 0.889, "highest_NQR_line_MHz": 0.251}, "O5": {"Vzz_1e21_V_per_m2": 5.69, "asymmetry": 0.55, "isotope": "17O", "quadrupole_coupling_size_MHz": 3.52, "highest_NQR_line_MHz": 1.0}, "O6": {"Vzz_1e21_V_per_m2": 5.35, "asymmetry": 0.39, "isotope": "17O", "quadrupole_coupling_size_MHz": 3.31, "highest_NQR_line_MHz": 0.965}, "O7": {"Vzz_1e21_V_per_m2": 2.65, "asymmetry": 0.39, "isotope": "17O", "quadrupole_coupling_size_MHz": 1.64, "highest_NQR_line_MHz": 0.478}, "O8": {"Vzz_1e21_V_per_m2": 10.0, "asymmetry": 0.43, "isotope": "17O", "quadrupole_coupling_size_MHz": 6.2, "highest_NQR_line_MHz": 1.8}, "O9": {"Vzz_1e21_V_per_m2": 6.34, "asymmetry": 0.41, "isotope": "17O", "quadrupole_coupling_size_MHz": 3.93, "highest_NQR_line_MHz": 1.14}, "O10": {"Vzz_1e21_V_per_m2": 8.74, "asymmetry": 0.82, "isotope": "17O", "quadrupole_coupling_size_MHz": 5.41, "highest_NQR_line_MHz": 1.47}, "O11": {"Vzz_1e21_V_per_m2": 9.5, "asymmetry": 0.53, "isotope": "17O", "quadrupole_coupling_size_MHz": 5.88, "highest_NQR_line_MHz": 1.68}, "O12": {"Vzz_1e21_V_per_m2": 8.87, "asymmetry": 0.27, "isotope": "17O", "quadrupole_coupling_size_MHz": 5.49, "highest_NQR_line_MHz": 1.62}, "O13": {"Vzz_1e21_V_per_m2": 8.59, "asymmetry": 0.4, "isotope": "17O", "quadrupole_coupling_size_MHz": 5.32, "highest_NQR_line_MHz": 1.55}, "O14": {"Vzz_1e21_V_per_m2": 10.3, "asymmetry": 0.24, "isotope": "17O", "quadrupole_coupling_size_MHz": 6.35, "highest_NQR_line_MHz": 1.88}}}, "ground_state": {"method": "r²SCAN+U", "program": "our DFT code", "energy_above_hull_meV_per_atom": 46, "magnetic_order": "ferromagnetic", "kind_of_order_is_decided_in_this_method": false}, "notes_on_the_results": {"notes": ["By Löwdin's projections, V1's d orbitals hold 3.09 electrons, and dxy + dx²−y² − (dxz + dyz)/2 − dz² is +0.14, with z along the axis of Vzz; V2's d orbitals hold 3.09 electrons, and dxy + dx²−y² − (dxz + dyz)/2 − dz² is +0.21, with z along the axis of Vzz. These counts move charge from anions to cations, so they compare only between sites with like neighbours, and to about 0.03 electron. A positive imbalance makes Vzz more positive, but uneven p orbitals, which aren't counted, often outweigh it.", "Where the asymmetry is near 1, Vzz's sign and axis say little.", "The remaining notes are on the crystal's structure and ground state.", "The magnetic order is undecided, since the lowest states are too close to rank with confidence.", "The gap depends on the order: in r²SCAN+U and on the same k-points, another state, with opposed spins and no net moment, has a gap that is 0.05 eV wider."]}, "run_times": {"this_property": ["Our DFT code, r²SCAN+U single point with electric field gradients (54 atoms, 64 k-points, spin-polarised): 3.0 min on 16 vCPUs (AMD EPYC).", "Our DFT code, r²SCAN+U single point (54 atoms, 64 k-points, spin-polarised): 4.0 min on 16 vCPUs (AMD EPYC).", "Together these used 1.9 vCPU-hours."]}}